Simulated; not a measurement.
{"material": "amorphous SiO₂/largely crystalline HfO₂ with an oxide layer of 75% Be and 25% Sr", "family": "dipole layers between amorphous silica and largely crystalline hafnia", "design": {"dopant": "Be", "codopant": "Sr", "share": 25}, "added_cations_1e14_per_cm2": {"Be": 5.44, "Sr": 1.81}, "method": "Learned potentials made this structure. NEP89 quenched the two films, and PET-MAD relaxed them, and then, with every mass set to 25 u, melted the middle of the stack at 5000 K, held it at 3200 K for 4.5 ps, cooled it to 1400 K in 9 ps and then to 100 K, and relaxed it. r²SCAN at 500 eV (PAW, Γ point, dipole correction) then relaxed it for up to 12 steps, towards 0.12 eV/Å. Atoms tagged 0 stayed where the potentials put them, and those tagged 2 moved as one body. The undoped stacks' and crystalline oxides' values were calculated beforehand in the DFT code, with the same PAW files. A threshold shift is the vacuum step of a blank, which is the same stack with a layer of HfO₂, less this stack's.", "check_against_measurements": "This method missed its check: for six elements, differences between mean shifts were 0.32 V off, where 0.25 was allowed and predicting no change gives 0.44. That supports a large change's direction, and not its size. The other quantities are unchecked. No measured shift was compared for Be. Measured with Sr alone, in other stacks: the most negative of five caps of unknown dose (Kirsch et al., Applied Physics Letters, 2008), whose shifts were 0.25 to 0.6 V in size (Sivasubramani et al., VLSI Symposium 2007).", "limits": "There is no silicon channel, gate metal or fixed charge, and the layer was put at the interface by hand. The potentials have no explicit long-range electrostatics. PET-MAD's energies favour large dipoles more than r²SCAN's do, so it probably exaggerates differences between layers. The slab's free faces can set its gap. The melt's height is fixed by an assumed volume for each oxide, which the added thickness mostly repeats.", "note": "This is one small glass. Its step scatters from glass to glass by 0.6 to 1.2 V, depending on the layer, so only the mean of many is a prediction. A state's shares are as the DFT code divides it among the atoms, and another division would give other shares.", "zero_of_the_shifts": "The blank only adds HfO₂ to HfO₂, which should shift nothing, yet its vacuum step lies 0.26 ± 0.05 V from that of the stack with no layer, for an unknown cause. So the zero of these shifts is unsure by about that much, and those from the blank were mostly more negative than the measured ones.", "threshold_shift_of_all_cells_V": {"mean": -0.321, "standard_error": 0.072, "cells": 128, "mean_from_the_stack_with_no_layer": -0.056}, "r2SCAN": {"vacuum_step_hafnia_less_silica_eV": -1.37, "slab_gap_eV": 4.124, "highest_filled_state_shares": {"O": 0.95, "Si": 0.04, "Hf": 0.0, "Be": 0.0, "Sr": 0.01}, "lowest_empty_state_shares": {"O": 0.42, "Si": 0.0, "Hf": 0.57, "Be": 0.0, "Sr": 0.0}, "threshold_shift_V": -0.46, "largest_force_left_eV_per_angstrom": 0.094, "dopants": {"Be": {"effective_coordination_number": 3.2, "oxygen_bond_angstrom": 1.575, "share_of_its_oxygens_on_Si": 0.41, "share_of_its_oxygens_on_Hf": 0.65}, "Sr": {"effective_coordination_number": 6.23, "oxygen_bond_angstrom": 2.597, "share_of_its_oxygens_on_Si": 0.57, "share_of_its_oxygens_on_Hf": 0.71}}, "Si_O_Si_bridges": 40, "oxygens_on_one_Si": 16, "O_O_bonds": 0}, "structure_from_the_learned_potentials": {"cell_angstrom": [10.5, 10.5, 28.0], "elements": "O O Si O O Si O O O O Si Si O Si O O Si Si Si O Si O O O Si Si O O O O Si Si O O O O Si O O O O O Si O Si Si O Si O O O O Si O O O O O O O O Si O Si Si Si O O Si O O O O O Hf O O O O O O Hf Hf Hf Hf O Hf Hf O O O O O O O Hf O Hf O O O O O O Hf O Hf Hf O O Hf O Hf O O O O O Hf Hf Hf O O Hf O O O Hf O O O Hf Hf O O Hf O O O O Hf Hf O O Be O Sr Be O O O O O Sr O Be Be Be O Be", "tags": "1001110011011110011100101001010001101000000101000011000101100111111101012112212121111221111122222121122112221122212211111111222211122122121122221111111111111111", "positions_angstrom": [[9.25, 6.501, 11.67], [4.109, 6.675, 7.433], [1.584, 4.051, 7.956], [9.5, 9.518, 12.047], [6.743, 5.835, 11.32], [0.361, 6.86, 11.687], [2.352, 7.379, 5.68], [8.678, 5.124, 7.574], [3.3, 2.034, 9.887], [9.018, 3.564, 9.709], [1.629, 8.667, 6.401], [8.039, 5.525, 12.244], [0.725, 7.45, 13.276], [1.267, 9.084, 9.507], [5.466, 9.144, 12.275], [1.655, 8.47, 8.027], [7.398, 9.168, 8.49], [1.08, 6.206, 14.366], [9.237, 10.263, 10.685], [4.538, 6.969, 10.846], [3.836, 0.393, 6.258], [2.869, 3.189, 7.488], [6.276, 5.174, 15.757], [0.127, 3.354, 7.792], [4.439, 7.838, 12.264], [7.943, 5.652, 6.21], [7.91, 9.407, 5.39], [10.492, 10.106, 9.608], [6.96, 10.434, 7.569], [0.916, 7.858, 10.538], [5.672, 6.67, 7.853], [6.789, 10.482, 5.948], [5.194, 10.15, 5.708], [2.601, 9.956, 9.864], [8.451, 1.047, 17.062], [5.534, 3.272, 6.615], [8.106, 10.17, 16.287], [0.074, 8.82, 5.913], [6.182, 8.06, 8.549], [6.534, 6.389, 6.522], [7.602, 4.289, 5.337], [2.514, 9.981, 6.006], [3.943, 3.288, 6.259], [5.078, 0.243, 10.292], [9.007, 8.393, 6.115], [5.138, 0.242, 11.931], [3.984, 0.674, 7.864], [2.973, 6.073, 6.427], [8.116, 2.613, 7.24], [3.692, 1.853, 5.504], [8.157, 3.906, 12.066], [1.963, 4.218, 9.551], [9.042, 3.619, 8.088], [3.614, 4.779, 5.605], [7.008, 1.477, 5.304], [3.007, 8.385, 12.663], [8.846, 6.849, 5.562], [1.151, 5.491, 11.71], [0.307, 1.409, 15.58], [8.65, 8.45, 7.714], [5.913, 5.393, 8.821], [3.726, 0.556, 9.452], [8.878, 1.351, 10.96], [9.133, 2.915, 11.205], [3.122, 3.505, 10.455], [5.425, 5.64, 10.418], [7.846, 6.024, 13.771], [4.494, 4.333, 10.656], [7.038, 2.917, 6.074], [7.897, 9.641, 9.935], [1.665, 5.462, 7.178], [5.568, 1.716, 16.121], [0.441, 5.947, 22.69], [0.077, 4.97, 14.215], [3.833, 2.492, 15.704], [8.081, 7.688, 20.681], [5.361, 0.693, 20.876], [2.296, 2.069, 14.306], [8.126, 2.436, 22.635], [4.032, 5.746, 19.009], [0.436, 2.447, 22.695], [2.622, 0.416, 18.434], [3.943, 7.706, 18.224], [4.495, 5.627, 14.794], [2.716, 3.975, 18.652], [0.434, 9.45, 22.696], [6.834, 4.188, 22.262], [8.05, 7.506, 18.212], [4.085, 2.315, 19.02], [4.88, 3.446, 14.249], [1.589, 9.637, 14.806], [4.276, 6.822, 16.463], [8.082, 4.185, 20.677], [8.126, 9.433, 22.641], [5.361, 4.193, 20.872], [1.583, 7.698, 22.267], [0.111, 0.695, 20.879], [0.625, 8.927, 16.578], [2.831, 7.704, 20.68], [10.156, 3.761, 16.518], [8.353, 2.736, 14.484], [8.081, 0.684, 20.683], [5.361, 7.696, 20.874], [9.227, 2.741, 19.073], [6.6, 1.909, 14.38], [0.109, 7.697, 20.88], [4.246, 2.443, 21.162], [6.832, 7.688, 22.265], [6.147, 6.932, 18.342], [2.88, 0.86, 16.508], [1.581, 0.698, 22.27], [8.131, 5.932, 22.636], [9.497, 2.442, 21.164], [6.914, 3.859, 18.329], [5.685, 2.441, 22.69], [2.877, 9.449, 22.64], [0.778, 6.921, 15.813], [2.578, 5.654, 14.345], [10.276, 5.708, 17.256], [5.643, 5.12, 17.666], [10.249, 3.018, 14.521], [2.513, 3.269, 11.961], [0.61, 0.034, 17.953], [10.232, 1.905, 17.557], [2.832, 4.196, 20.676], [2.882, 5.948, 22.631], [2.879, 2.451, 22.638], [9.499, 5.942, 21.163], [7.184, 0.003, 14.987], [10.066, 7.811, 17.949], [2.378, 8.764, 17.665], [9.495, 9.444, 21.167], [6.83, 0.688, 22.267], [8.363, 6.441, 16.481], [5.688, 5.941, 22.686], [4.249, 5.944, 21.158], [9.024, 5.622, 18.932], [0.111, 4.192, 20.878], [1.563, 2.351, 18.432], [1.394, 5.349, 18.244], [1.586, 4.195, 22.265], [4.244, 9.445, 21.165], [5.684, 9.441, 22.693], [2.832, 0.702, 20.683], [1.138, 4.034, 11.978], [5.07, 6.874, 13.43], [6.462, 1.329, 18.532], [8.269, 4.077, 19.1], [7.418, 9.282, 17.498], [3.846, 4.131, 16.861], [9.334, 9.315, 15.688], [4.303, 9.618, 18.996], [10.465, 3.015, 12.205], [7.86, 8.691, 13.395], [6.36, 1.072, 12.604], [1.862, 8.757, 13.562], [7.6, 5.815, 15.282], [1.735, 0.736, 15.16], [3.793, 0.854, 12.55], [2.927, 2.038, 12.882]]}, "structure_after_r2SCAN": {"cell_angstrom": [10.5, 10.5, 28.0], "elements": "O O Si O O Si O O O O Si Si O Si O O Si Si Si O Si O O O Si Si O O O O Si Si O O O O Si O O O O O Si O Si Si O Si O O O O Si O O O O O O O O Si O Si Si Si O O Si O O O O O Hf O O O O O O Hf Hf Hf Hf O Hf Hf O O O O O O O Hf O Hf O O O O O O Hf O Hf Hf O O Hf O Hf O O O O O Hf Hf Hf O O Hf O O O Hf O O O Hf Hf O O Hf O O O O Hf Hf O O Be O Sr Be O O O O O Sr O Be Be Be O Be", "tags": "1001110011011110011100101001010001101000000101000011000101100111111101012112212121111221111122222121122112221122212211111111222211122122121122221111111111111111", "positions_angstrom": [[9.087, 6.452, 11.532], [4.109, 6.675, 7.433], [1.584, 4.051, 7.956], [9.55, 9.583, 12.031], [6.625, 5.747, 11.303], [0.214, 6.711, 11.542], [2.352, 7.379, 5.68], [8.678, 5.124, 7.574], [3.248, 1.932, 9.896], [8.991, 3.59, 9.693], [1.629, 8.667, 6.401], [7.945, 5.422, 12.162], [0.548, 7.192, 13.157], [1.199, 9.035, 9.49], [5.296, 8.917, 12.213], [1.655, 8.47, 8.027], [7.398, 9.168, 8.49], [0.869, 5.889, 14.192], [9.215, 10.244, 10.644], [4.392, 6.832, 10.723], [3.836, 0.393, 6.258], [2.869, 3.189, 7.488], [6.079, 4.811, 15.479], [0.127, 3.354, 7.792], [4.252, 7.634, 12.167], [7.943, 5.652, 6.21], [7.91, 9.407, 5.39], [10.44, 10.071, 9.544], [6.96, 10.434, 7.569], [0.785, 7.767, 10.455], [5.672, 6.67, 7.853], [6.789, 10.482, 5.948], [5.194, 10.15, 5.708], [2.523, 9.901, 9.876], [8.273, 0.597, 16.852], [5.534, 3.272, 6.615], [7.898, 9.726, 16.088], [0.074, 8.82, 5.913], [6.182, 8.06, 8.549], [6.534, 6.389, 6.522], [7.602, 4.289, 5.337], [2.514, 9.981, 6.006], [3.943, 3.288, 6.259], [5.008, 0.074, 10.234], [9.007, 8.393, 6.115], [5.044, 0.018, 11.862], [3.984, 0.674, 7.864], [2.973, 6.073, 6.427], [8.116, 2.613, 7.24], [3.692, 1.853, 5.504], [8.107, 3.811, 12.02], [1.981, 4.179, 9.539], [9.042, 3.619, 8.088], [3.614, 4.779, 5.605], [7.008, 1.477, 5.304], [2.81, 8.183, 12.509], [8.846, 6.849, 5.562], [0.916, 5.305, 11.529], [0.107, 0.992, 15.398], [8.65, 8.45, 7.714], [5.913, 5.393, 8.821], [3.666, 0.465, 9.428], [8.747, 1.309, 10.789], [9.065, 2.836, 11.126], [3.097, 3.409, 10.436], [5.343, 5.544, 10.368], [7.743, 5.927, 13.674], [4.497, 4.188, 10.618], [7.038, 2.917, 6.074], [7.874, 9.541, 9.972], [1.665, 5.462, 7.178], [5.433, 1.379, 15.973], [0.227, 5.426, 22.453], [-0.134, 4.657, 14.04], [3.681, 2.069, 15.503], [7.867, 7.167, 20.445], [5.147, 0.172, 20.64], [2.037, 1.797, 14.135], [7.912, 1.915, 22.399], [3.862, 5.241, 18.787], [0.222, 1.926, 22.458], [2.456, -0.026, 18.212], [3.697, 7.224, 18.026], [4.268, 5.247, 14.557], [2.507, 3.522, 18.419], [0.22, 8.929, 22.46], [6.619, 3.667, 22.026], [7.835, 7.072, 18.055], [3.869, 1.796, 18.775], [4.668, 3.044, 14.033], [1.385, 9.306, 14.662], [4.021, 6.35, 16.257], [7.867, 3.664, 20.441], [7.912, 8.912, 22.405], [5.146, 3.672, 20.636], [1.369, 7.177, 22.031], [-0.103, 0.174, 20.642], [0.405, 8.542, 16.401], [2.617, 7.183, 20.444], [10.051, 3.358, 16.332], [8.275, 2.336, 14.3], [7.867, 0.164, 20.446], [5.146, 7.175, 20.638], [8.988, 2.258, 18.842], [6.503, 1.565, 14.256], [-0.105, 7.176, 20.644], [4.031, 1.922, 20.926], [6.618, 7.167, 22.029], [5.915, 6.517, 18.086], [2.696, 0.464, 16.284], [1.367, 0.177, 22.034], [7.916, 5.411, 22.4], [9.282, 1.921, 20.928], [6.726, 3.46, 18.077], [5.47, 1.92, 22.453], [2.663, 8.928, 22.404], [0.596, 6.542, 15.666], [2.357, 5.324, 14.1], [10.094, 5.293, 17.074], [5.456, 4.705, 17.394], [10.179, 2.648, 14.344], [2.456, 3.178, 11.928], [0.428, -0.385, 17.757], [10.049, 1.477, 17.344], [2.618, 3.675, 20.44], [2.668, 5.427, 22.395], [2.665, 1.93, 22.402], [9.284, 5.421, 20.927], [6.967, -0.384, 14.811], [9.836, 7.415, 17.778], [2.184, 8.345, 17.429], [9.28, 8.924, 20.931], [6.616, 0.167, 22.031], [8.163, 5.978, 16.363], [5.474, 5.42, 22.45], [4.035, 5.424, 20.922], [8.856, 5.149, 18.742], [-0.104, 3.672, 20.642], [1.355, 1.91, 18.244], [1.22, 4.943, 18.071], [1.372, 3.674, 22.029], [4.03, 8.924, 20.929], [5.469, 8.92, 22.457], [2.618, 0.181, 20.447], [1.044, 3.873, 11.899], [4.82, 6.591, 13.29], [6.308, 0.909, 18.329], [8.074, 3.611, 18.872], [7.22, 8.84, 17.3], [3.648, 3.69, 16.641], [9.114, 8.877, 15.457], [4.103, 9.112, 18.782], [10.416, 2.803, 12.074], [7.798, 8.526, 13.111], [6.342, 0.777, 12.46], [1.65, 8.478, 13.413], [7.399, 5.53, 15.109], [1.536, 0.38, 14.993], [3.747, 0.69, 12.527], [2.845, 1.886, 12.793]]}, "run_times": ["melt and quench of 2 cells with the learned potential PET-MAD, 64 runs (160 atoms): 2,404 to 5,234 s each on 4 vCPUs (AMD EPYC, Intel Xeon).", "r²SCAN relaxation, 128 runs (160 atoms): 104 to 851 s each on 16 vCPUs (AMD EPYC, Intel Xeon).", "HSE06 single point, 4 runs (160 atoms): 372 to 573 s each on 16 vCPUs (AMD EPYC, Intel Xeon)."]}